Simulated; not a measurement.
{"series": "Ni(tmeda)Cl* (tmeda is tetramethylethylenediamine, C6H16N2), on the clean faces of conductors", "what_changes": "the face", "about": "These values are gathered from the members' own records, and the series may have further members that aren't given here. A pair of members is compared in the methods that have both. The methods disagree on it if two put it in opposite orders, each by more than any stated margin, and it's otherwise too close to tell if one is within that margin. Signs are counted likewise. A percentage is null where the mean size is within the margin. Agreement between methods doesn't show that they're right.", "quantities": [{"quantity": "the energy of Ni(solid) + 6 CH4(g) + 2 NH3(g) + HCl(g) → Ni(tmeda)Cl* + 7.5 H2(g), in eV", "methods_and_checks": ["Plane-wave PAW DFT. rev-vdW-DF2 made the structures and vibrations, from starts that learned potentials proposed, and r²SCAN+rVV10, optB88-vdW and RPBE are single points on those structures. optB88-vdW is close kin to rev-vdW-DF2, so their agreement shows little, and RPBE has no dispersion, so it binds large fragments too weakly. A star marks what is adsorbed. Each fragment is alone in its cell on a clean face, where a film that grows is crowded and rough. Energies are electronic, with no zero-point energy unless they say so. Against 9 binding energies of H, O and small molecules on Ru, Rh and Ir, derived from measurements, the mean absolute error was 0.33 eV (29% of the mean size) in rev-vdW-DF2, 0.49 (43%) in r²SCAN+rVV10, 0.33 (29%) in optB88-vdW and 0.29 (25%) in RPBE. In rev-vdW-DF2, all of them were too strong. RPBE's error is mostly that of NH₃ and two alkanes, which it binds too weakly or not at all. In rev-vdW-DF2, 7 differences between them of over 0.2 eV (0.61 on average) were 25% off, and 100% had the right sign. So rev-vdW-DF2 missed our pass mark (0.2 eV and 25%, with differences under 50% off and 85% right in sign). Trends between faces are barely tested. No measured case had a halogen, a precursor or a large ligand, or was on Mo or a compound. In all 26 whole reactions that were checked against tabulated enthalpies (of metal halides, carbonyls and RuO₄), all four methods put the way from the gaseous precursor to the film too far uphill, by a mean 1.6 to 1.9 eV a molecule (47% to 57% of the mean size). Their spread doesn't show this error, and how it's shared among the steps is unknown."], "members": [{"member": "Ni(111)", "note": "In DFT 1 of its 2 starts didn't stay whole, and the lowest of those became Ni(tmeda)* + Cl*, so this minimum may be a high and short-lived one, whose energy is no guide to how strongly the face binds it.", "rev-vdW-DF2": 3.16, "r²SCAN+rVV10": 3.3, "optB88-vdW": 2.85, "RPBE": 6.53}, {"member": "NiAl(100)", "rev-vdW-DF2": 1.61, "r²SCAN+rVV10": 2.11, "optB88-vdW": 1.37, "RPBE": 4.8}, {"member": "NiAl(110)", "note": "In DFT 4 of its 7 starts didn't stay whole, and the lowest of those became Ni(tmeda)* + Cl*, so this minimum may be a high and short-lived one, whose energy is no guide to how strongly the face binds it.", "rev-vdW-DF2": 3.56, "r²SCAN+rVV10": 4.11, "optB88-vdW": 3.31, "RPBE": 6.77}, {"member": "NiSi(010)", "rev-vdW-DF2": 2.76, "r²SCAN+rVV10": 3.18, "optB88-vdW": 2.51, "RPBE": 6.04}, {"member": "NiSi(111)", "rev-vdW-DF2": 2.09, "r²SCAN+rVV10": 2.33, "optB88-vdW": 1.96, "RPBE": 5.55}, {"member": "NiSi₂(111)", "rev-vdW-DF2": 3.04, "r²SCAN+rVV10": 3.53, "optB88-vdW": 2.81, "RPBE": 6.22}, {"member": "Ni₂Al₃(10-11)", "rev-vdW-DF2": 1.64, "r²SCAN+rVV10": 2.16, "optB88-vdW": 1.4, "RPBE": 4.7}, {"member": "δ-Ni₂Si(100)", "note": "In DFT 1 of its 4 starts didn't stay whole, and the lowest of those became Ni(tmeda)* + Cl*, so this minimum may be a high and short-lived one, whose energy is no guide to how strongly the face binds it.", "rev-vdW-DF2": 2.42, "r²SCAN+rVV10": 2.73, "optB88-vdW": 2.31, "RPBE": 5.9}], "agreement": {"margin": 0.05, "all methods but RPBE": {"on_each_member's_sign": {"agree": 8, "disagree": 0}, "on_each_pair's_order": {"agree": 26, "disagree": 1, "too_close_to_tell": 1}}, "all methods": {"on_each_member's_sign": {"agree": 8, "disagree": 0}, "on_each_pair's_order": {"agree": 26, "disagree": 1, "too_close_to_tell": 1}}, "r²SCAN+rVV10 against rev-vdW-DF2": {"on_each_member's_sign": {"agree": 8, "disagree": 0}, "on_each_pair's_order": {"agree": 26, "disagree": 1, "too_close_to_tell": 1}, "mean_difference": 0.396, "mean_absolute_difference_as_percent_of_the_mean_size": 15.6, "mean_absolute_difference_in_changes_between_members_as_percent_of_their_mean_size": 20.1}, "optB88-vdW against rev-vdW-DF2": {"on_each_member's_sign": {"agree": 8, "disagree": 0}, "on_each_pair's_order": {"agree": 26, "disagree": 0, "too_close_to_tell": 2}, "mean_difference": -0.22, "mean_absolute_difference_as_percent_of_the_mean_size": 8.7, "mean_absolute_difference_in_changes_between_members_as_percent_of_their_mean_size": 8.4}, "RPBE against rev-vdW-DF2": {"on_each_member's_sign": {"agree": 8, "disagree": 0}, "on_each_pair's_order": {"agree": 27, "disagree": 0, "too_close_to_tell": 1}, "mean_difference": 3.28, "mean_absolute_difference_as_percent_of_the_mean_size": 129.3, "mean_absolute_difference_in_changes_between_members_as_percent_of_their_mean_size": 20.3}}}]}